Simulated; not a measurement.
{"formula": "Sr4Sn2Bi5", "space_group": "P2/m", "property": "optical response and colour of a metal", "method": {"name": "r²SCAN+rVV10", "program": "dft", "known_error": "In our tests on 21 metals, its reflectance near 633 nm missed the measured one by 4 percentage points in the median, but by 19 to 28 in copper, TiN and AuAl₂, and in an earlier test by 38 in VN."}, "notes": ["The spectrum is that of independent particles, without local fields or spin–orbit coupling. The free electrons' damping isn't calculated, but taken as 0.1 eV. The transitions between bands are smeared by 0.1 eV, and their lifetimes, which would smooth peaks and dips, are left out.", "A reflectance is a flat surface's at normal incidence, and the colour is that of its mirror reflection in daylight. They and ε are means over polarisations. The film is free-standing and has that mean ε, and the sunlight is AM1.5G. The sphere is far smaller than the wavelength, and a value for a range is a mean over photon energy.", "The lowest plasmon is taken as the first energy at which ε₁ rises through zero with an ε₂ under 2, or under 5 if that zero is sharp. The strongest peak of energy loss can lie far higher. Over 8 eV ε₁ often grazes zero, so the plasmon can be many eV wide, and another zero could have counted. Its energy hasn't been tested against measurement."], "structure": {"cell": {"a": 8.286, "b": 4.755, "c": 9.645, "beta": 96.72}, "sites": [["Sr", "2m", 0.2591, 0, 0.586], ["Sr", "2m", 0.2791, 0, 0.1151], ["Sn", "2n", 0.4106, 0.5, 0.3652], ["Bi", "1b", 0, 0.5, 0], ["Bi", "2n", 0.0346, 0.5, 0.3355], ["Bi", "2n", 0.3526, 0.5, 0.8549]], "relaxed_in": "r²SCAN+rVV10", "starting_structure": "a calculated one from the Alexandria database"}, "values": {"unscreened_plasma_energy_of_free_electrons_eV": 3.99, "least_unscreened_plasma_energy_over_polarisations_eV": 3.39, "polarisation_of_plasmon_and_onset": "in the direction in which the crystal conducts best", "lowest_plasmon_eV": 11.32, "interband_onset_eV": null, "reflectance_percent": {"450 nm": 47, "550 nm": 50, "633 nm": 51, "650 nm": 50}, "permittivity_at_633_nm": {"ε1": -6.6, "ε2": 13}, "interband_ε2": {"0.5 eV": 54, "0.75 eV": 35, "1 eV": 26, "1.25 eV": 24, "1.5 eV": 19, "2 eV": 12, "3 eV": 8.5, "5 eV": 5.6}, "plasmonic_quality_−ε1/ε2_at_633_nm": 0.52, "colour_CIELAB": {"L*": 76, "a*": -1, "b*": 3, "C*": 3}, "sunlight_absorbed_by_an_opaque_piece_percent": 43, "daylight_through_a_10_nm_film_percent": 39, "width_of_hyperbolic_range_eV": 0.0, "absorption_of_a_small_sphere_in_water_um2_per_um3": {"400 to 700 nm": 16, "700 to 1350 nm": 9.5}, "mean_interband_ε2_from_800_to_2500_nm": 29}, "ground_state": {"method": "r²SCAN+rVV10", "program": "dft", "energy_above_hull_meV_per_atom": 54, "magnetic_order": "none"}, "notes_on_the_results": {"notes": ["The free electrons' plasma energy is 3.99 eV (4.6 at 5° from c, 3.9 nearly perpendicular to the bc plane and 3.4 along b). The plasmon is given for light polarised in the direction in which the crystal conducts best. With the transitions between bands, the lowest plasmon lies at 11.32 eV, where that polarisation's ε₁ rises through zero and ε₂, with the free electrons' part, is 0.46.", "For light polarised in the direction in which the crystal conducts best, the ε₂ of the transitions between bands is already over 1 at 0.3 eV, the lowest energy that is looked at, so no onset is given. A clear window, in which it stays under 1 just above the plasmon, is looked for only where the plasmon lies under 5 eV.", "At 633 nm, by axis, ε is −15 + 21i at 37° from c, −10 + 15i at 44° from a and 5.0 + 1.9i along b. Depending on the polarisation, the reflectance runs from 17 to 70%, a contrast of 53 points.", "Between 0.5 and 5 eV, a small sphere of it in water absorbs with its most prominent peak at 1.21 eV, where its cross-section for each volume is 17 μm² per μm³ and ε is −3.1 + 2.8i for the polarisation that absorbs most. By 5 eV that cross-section has risen further, to 93. The sphere's plasmon needs ε₁ near −3.5 and a small ε₂.", "From 1.41 eV to 5.85 eV, ε₁ is negative for one polarisation and positive for another. But to count as hyperbolic it has to be larger in size than ε₂ in both, and no such range is 0.05 eV wide. Within that stretch it comes nearest at 2.20 eV, where ε is −12 + 15i at 40° from a and 6.7 + 2.4i along b."]}, "run_times": {"this_property": ["r²SCAN+rVV10 single point with independent-particle optics (11 atoms, 180 k-points, 194 bands, k·p interpolation between the k-points): 90 s on 16 vCPUs (AMD EPYC)."]}}